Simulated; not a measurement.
{"formula": "MgTiPtGa", "space_group": "F-43m", "property": "Bader charges", "method": {"name": "r²SCAN, with Bader's analysis of the density", "program": "our DFT code", "known_error": "In our tests on over 100 crystals, our DFT code's and VASP's mean charges of an element differed by 0.01 e in the median, and by about 0.3 e at most, in perchlorates, where our DFT code's match a calculation with all the electrons."}, "notes": ["A Bader charge is not an oxidation state: in a salt it's usually smaller, and in an alloy it also counts how the atoms share the space.", "Our own script averages the atoms' charges, and gives any maximum of the density on a bond between two like atoms of a non-metal or metalloid to those atoms.", "Electrons between the atoms, as in an electride, count as an atom's unless the density has a maximum there.", "The values leave out spin–orbit coupling."], "structure": {"cell": {"a": 6.339}, "sites": [["Mg", "4a", 0, 0, 0], ["Ti", "4b", 0.5, 0.5, 0.5], ["Pt", "4c", 0.25, 0.25, 0.25], ["Ga", "4d", 0.75, 0.75, 0.75]], "relaxed_in": "r²SCAN", "starting_structure": "a calculated one from the Alexandria database"}, "values": {"mean_charges_e": {"Mg": 1.61, "Ti": 1.39, "Pt": -2.24, "Ga": -0.76}, "mean_basin_volumes_Å3": {"Mg": 5.2, "Ti": 10.6, "Pt": 28.0, "Ga": 19.8}}, "ground_state": {"method": "r²SCAN", "program": "our DFT code", "energy_above_hull_meV_per_atom": 106, "magnetic_order": "none"}, "run_times": {"this_property": ["Our DFT code, r²SCAN single point with Bader charges (4 atoms, 15×15×15 k-mesh): 13 s on 4 vCPUs (AMD EPYC)."]}}